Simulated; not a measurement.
{"formula": "YMo2Al4", "space_group": "I4/mmm", "property": "plasma frequency and Fermi velocity", "method": {"name": "r²SCAN", "program": "The DFT code and BoltzTraP2 26.3.1", "known_error": "In our tests on 28 metals, its plasma frequencies missed the measured ones by 13% in the median and were mostly too high, most of all in the magnets Fe and FeSn, at 1.7 and 2.6 times the measured."}, "notes": ["BoltzTraP2 interpolated the bands from 405 irreducible k-points. The sums over the Fermi surface are at 300 K, without spin–orbit coupling. The plasma frequency is Drude's, unscreened. All electrons are taken to have one mean free path λ, which isn't calculated. Correlations that make electrons heavier are left out."], "values": {"plasma_frequency_eV": 3.53, "rms_fermi_velocity_1e5_m_per_s": 4.34, "resistivity_times_mean_free_path_1e-16_ohm_m2": 18.2, "lowest_plasma_frequency_eV": 3.32, "highest_plasma_frequency_eV": 3.63, "resistivity_times_mean_free_path_along_best_axis_1e-16_ohm_m2": 16.3, "resistivity_times_mean_free_path_along_worst_axis_1e-16_ohm_m2": 23.8}, "structure": {"cell": {"a": 6.717, "c": 5.337}, "sites": [["Y", "2a", 0, 0, 0], ["Mo", "4d", 0, 0.5, 0.25], ["Al", "8h", 0.306, 0.306, 0]], "relaxed_in": "r²SCAN", "starting_structure": "a calculated one, made by putting other elements into a structure from the Materials Project or the Crystallography Open Database and relaxing it with the learned potential PET-OMat"}, "ground_state": {"method": "r²SCAN", "program": "dft", "energy_above_hull_meV_per_atom": 9, "magnetic_order": "none"}, "notes_on_the_results": {"notes": ["The plasma frequency is 3.63 eV in the ab plane and 3.32 along c, with a root mean square of 3.53. On their own k-mesh, these sums have 0.43 states per eV and atom at the Fermi level.", "The resistivity times λ is 16.3 × 10⁻¹⁶ Ω m² in the ab plane and 23.8 along c, with a harmonic mean of 18.2."]}, "run_times": {"this_property": ["r²SCAN single point with band energies, 2 runs (7 atoms, 360 k-points): 9 s (bands at 75 k-points) and 14 s (bands at 163 k-points) on 4 vCPUs (AMD EPYC).", "r²SCAN single point with band energies, 3 runs (7 atoms, 360 k-points): from 5 s (bands at 405 k-points) to 7 s (bands at 320 k-points) on 16 vCPUs (AMD EPYC), summing to 18 s.", "BoltzTraP2, band interpolation and Boltzmann transport, 3 runs (7 atoms, 4 bands): from 5 s (75 irreducible k-points) to 6 s (163 irreducible k-points) on 4 vCPUs (AMD EPYC), summing to 16 s.", "Together these used 7.4 vCPU-minutes."]}}